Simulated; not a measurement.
{"material": "amorphous Ga₀.₇Ba₀.₃O₁.₃₅ on GaN", "family": "amorphous insulators on GaN and silicon carbide", "design": {"channel": "GaN", "host": "Ga", "guest": "Ba", "share": 0.3, "nitrogen": 0}, "what": "one periodic stack of amorphous Ga₀.₇Ba₀.₃O₁.₃₅ and GaN(0001), with two interfaces", "formula": "Ba15Ga156H18N120O78", "method": "Quenched from the melt with the learned potential PET-MAD, and partly relaxed in r²SCAN with the channel's inner planes held. The barriers use this stack's line-up, HSE06 edges for the channel, and dielectric-dependent PBE0 edges for the vibrating glass. The channel is two mirrored halves, whose backs are capped with hydrogen and face each other across a gap.", "check_against_measurements": {"summary": "Barriers for holes were compared with 18 photoemission values from three groups, mostly of simple oxides on GaN. A change of insulator within one group's values was 0.63 eV off, against 1.03 eV for predicting no change, but among the metal oxides alone it was hardly better than predicting no change. Barriers for electrons failed the same check (1.6 eV off, no better than no change), and oxynitrides, the interface's own dipole and the other properties are unchecked.", "properties": {"barrier for holes": {"bar": "missed, with an error in a change of 0.63 eV, where 0.5 was allowed and predicting no change gives 1.03", "least_change_taken_as_resolved": "0.65 eV"}}, "failed": {"barrier for electrons": "an error in a change of 1.63 eV, against a bar of 0.50 and 1.60 for predicting no change"}}, "known_limit": "Against 12 measured cases on GaN and SiC, ten of this method's conduction edges were within about 0.8 eV, as often high as low. MgO's was about 3 eV too low, and that of an oxide of Al and Ti 1.5 eV too high. So a change in the barrier for electrons between insulators was no better than predicting none.", "caveats": ["By our own rule, a cell is partly crystallised if its cations' strongest Bragg peak is over half a perfect crystal's. Glassy ones have 0.15 to 0.4 of it, and some lie between.", "The hybrid's gaps of these glasses can miss those of real films by about 2 eV either way. Silica's is 9.9 eV against a measured 8.9 (Afanas'ev and Stesmans, 2000), and MgO's barriers on GaN are 2.3 eV for holes and 0.1 for electrons, against a measured 1.2 and 2.8 (Supardan and colleagues, 2019)."], "against_photoemission": "This very pair wasn't compared. In the check's Ga₂O₃ on GaN, the insulator's conduction edge over the channel's valence edge is 0.38 eV below one group's measured value, and the barrier for holes is within 0.1 eV of one group's measured value. This design may miss by another amount.", "quench_ps": 13.8, "partly_crystallised": false, "strongest_bragg_peak_of_the_cations": 0.21, "barriers_ev": {"electrons": 0.949, "holes": 0.962}, "r2scan_gap_at_one_k_point_ev": 1.901, "largest_force_left_ev_angstrom": 0.058, "structure_from_learned_potential": {"lattice_angstrom": [[9.567, 5.524, 0.0], [-9.567, 5.524, 0.0], [0.0, 0.0, 49.542]], "sites_fractional": [["Ga", 0.992, 0.4903, 0.5682], ["Ga", 0.163, 0.8313, 0.5586], ["Ga", 0.9945, 0.0006, 0.5677], ["Ga", 0.1623, 0.3309, 0.5669], ["Ga", 0.3322, 0.6683, 0.5668], ["Ga", 0.3325, 0.1691, 0.5663], ["Ga", 0.4905, 0.4983, 0.5659], ["Ga", 0.6662, 0.8386, 0.5669], ["Ga", 0.4956, 0.9983, 0.5657], ["Ga", 0.6614, 0.3407, 0.5649], ["Ga", 0.8256, 0.6596, 0.5618], ["Ga", 0.8239, 0.167, 0.568], ["N", 0.1592, 0.6609, 0.5543], ["N", 0.3291, 0.9988, 0.5527], ["N", 0.1625, 0.1627, 0.5538], ["N", 0.3257, 0.5005, 0.5528], ["N", 0.4985, 0.8328, 0.5527], ["N", 0.4943, 0.3352, 0.5517], ["N", 0.663, 0.6679, 0.5543], ["N", 0.8306, 0.0038, 0.5537], ["N", 0.6603, 0.1707, 0.5538], ["N", 0.8359, 0.5008, 0.5521], ["N", 0.9939, 0.8305, 0.5535], ["N", 0.9935, 0.3285, 0.5537], ["Ga", 0.1658, 0.663, 0.5137], ["Ga", 0.3353, 0.0023, 0.513], ["Ga", 0.1663, 0.1667, 0.5144], ["Ga", 0.3319, 0.4995, 0.514], ["Ga", 0.4998, 0.833, 0.5139], ["Ga", 0.4993, 0.3337, 0.5133], ["Ga", 0.6645, 0.6668, 0.5138], ["Ga", 0.833, 0.0012, 0.5144], ["Ga", 0.6668, 0.1674, 0.5142], ["Ga", 0.8344, 0.4991, 0.5131], ["Ga", 0.9983, 0.8342, 0.5128], ["Ga", 0.9991, 0.332, 0.5145], ["N", 0.0, 0.5, 0.501], ["N", 0.1667, 0.8333, 0.501], ["N", 0.0, 0.0, 0.501], ["N", 0.1667, 0.3333, 0.501], ["N", 0.3333, 0.6667, 0.501], ["N", 0.3333, 0.1667, 0.501], ["N", 0.5, 0.5, 0.501], ["N", 0.6667, 0.8333, 0.501], ["N", 0.5, 0.0, 0.501], ["N", 0.6667, 0.3333, 0.501], ["N", 0.8333, 0.6667, 0.501], ["N", 0.8333, 0.1667, 0.501], ["Ga", 0.0, 0.5, 0.4615], ["Ga", 0.1667, 0.8333, 0.4615], ["Ga", 0.0, 0.0, 0.4615], ["Ga", 0.1667, 0.3333, 0.4615], ["Ga", 0.3333, 0.6667, 0.4615], ["Ga", 0.3333, 0.1667, 0.4615], ["Ga", 0.5, 0.5, 0.4615], ["Ga", 0.6667, 0.8333, 0.4615], ["Ga", 0.5, 0.0, 0.4615], ["Ga", 0.6667, 0.3333, 0.4615], ["Ga", 0.8333, 0.6667, 0.4615], ["Ga", 0.8333, 0.1667, 0.4615], ["N", 0.1667, 0.6667, 0.4486], ["N", 0.3333, 1.0, 0.4486], ["N", 0.1667, 0.1667, 0.4486], ["N", 0.3333, 0.5, 0.4486], ["N", 0.5, 0.8333, 0.4486], ["N", 0.5, 0.3333, 0.4486], ["N", 0.6667, 0.6667, 0.4486], ["N", 0.8333, 1.0, 0.4486], ["N", 0.6667, 0.1667, 0.4486], ["N", 0.8333, 0.5, 0.4486], ["N", 0.0, 0.8333, 0.4486], ["N", 1.0, 0.3333, 0.4486], ["Ga", 0.1667, 0.6667, 0.4091], ["Ga", 0.3333, 1.0, 0.4091], ["Ga", 0.1667, 0.1667, 0.4091], ["Ga", 0.3333, 0.5, 0.4091], ["Ga", 0.5, 0.8333, 0.4091], ["Ga", 0.5, 0.3333, 0.4091], ["Ga", 0.6667, 0.6667, 0.4091], ["Ga", 0.8333, 1.0, 0.4091], ["Ga", 0.6667, 0.1667, 0.4091], ["Ga", 0.8333, 0.5, 0.4091], ["Ga", 0.0, 0.8333, 0.4091], ["Ga", 1.0, 0.3333, 0.4091], ["N", 0.0, 0.5, 0.3962], ["N", 0.1667, 0.8333, 0.3962], ["N", 0.0, 0.0, 0.3962], ["N", 0.1667, 0.3333, 0.3962], ["N", 0.3333, 0.6667, 0.3962], ["N", 0.3333, 0.1667, 0.3962], ["N", 0.5, 0.5, 0.3962], ["N", 0.6667, 0.8333, 0.3962], ["N", 0.5, 0.0, 0.3962], ["N", 0.6667, 0.3333, 0.3962], ["N", 0.8333, 0.6667, 0.3962], ["N", 0.8333, 0.1667, 0.3962], ["Ga", 0.0, 0.5, 0.3566], ["Ga", 0.1667, 0.8333, 0.3566], ["Ga", 0.0, 0.0, 0.3566], ["Ga", 0.1667, 0.3333, 0.3566], ["Ga", 0.3333, 0.6667, 0.3566], ["Ga", 0.3333, 0.1667, 0.3566], ["Ga", 0.5, 0.5, 0.3566], ["Ga", 0.6667, 0.8333, 0.3566], ["Ga", 0.5, 0.0, 0.3566], ["Ga", 0.6667, 0.3333, 0.3566], ["Ga", 0.8333, 0.6667, 0.3566], ["Ga", 0.8333, 0.1667, 0.3566], ["N", 0.1667, 0.6667, 0.3437], ["N", 0.3333, 1.0, 0.3437], ["N", 0.1667, 0.1667, 0.3437], ["N", 0.3333, 0.5, 0.3437], ["N", 0.5, 0.8333, 0.3437], ["N", 0.5, 0.3333, 0.3437], ["N", 0.6667, 0.6667, 0.3437], ["N", 0.8333, 1.0, 0.3437], ["N", 0.6667, 0.1667, 0.3437], ["N", 0.8333, 0.5, 0.3437], ["N", 0.0, 0.8333, 0.3437], ["N", 1.0, 0.3333, 0.3437], ["H", 0.3333, 1.0, 0.3231], ["H", 0.1667, 0.1667, 0.3231], ["H", 0.3333, 0.5, 0.3231], ["H", 0.5, 0.8333, 0.3231], ["H", 0.6667, 0.6667, 0.3231], ["H", 0.6667, 0.1667, 0.3231], ["H", 0.8333, 0.5, 0.3231], ["H", 0.0, 0.8333, 0.3231], ["H", 1.0, 0.3333, 0.3231], ["Ga", 0.0034, 0.5002, 0.0009], ["Ga", 0.1697, 0.8355, 0.9991], ["Ga", 0.0013, 0.0009, 0.9986], ["Ga", 0.1712, 0.3343, 0.9991], ["Ga", 0.336, 0.6668, 0.9997], ["Ga", 0.3381, 0.1671, 0.9996], ["Ga", 0.5046, 0.5014, 0.9986], ["Ga", 0.668, 0.836, 0.0008], ["Ga", 0.5035, 0.9988, 0.0017], ["Ga", 0.67, 0.3355, 0.0016], ["Ga", 0.8386, 0.6693, 0.9995], ["Ga", 0.8354, 0.1689, 0.0012], ["N", 0.1688, 0.6676, 0.0127], ["N", 0.3356, 0.9992, 0.013], ["N", 0.1698, 0.1663, 0.0118], ["N", 0.3377, 0.5, 0.0124], ["N", 0.5012, 0.8327, 0.014], ["N", 0.5022, 0.3348, 0.0133], ["N", 0.6715, 0.6694, 0.0121], ["N", 0.8366, 0.0026, 0.0132], ["N", 0.6695, 0.1687, 0.0136], ["N", 0.837, 0.502, 0.0132], ["N", 0.0019, 0.8357, 0.0125], ["N", 0.0036, 0.3345, 0.0131], ["Ga", 0.1674, 0.6673, 0.0521], ["Ga", 0.3331, 0.9997, 0.0523], ["Ga", 0.167, 0.1665, 0.0516], ["Ga", 0.3342, 0.5, 0.0518], ["Ga", 0.4999, 0.8329, 0.0528], ["Ga", 0.4997, 0.3336, 0.0523], ["Ga", 0.6672, 0.6667, 0.0519], ["Ga", 0.8342, 0.0002, 0.0524], ["Ga", 0.6672, 0.1669, 0.0528], ["Ga", 0.8341, 0.5006, 0.0525], ["Ga", 0.0002, 0.8338, 0.0519], ["Ga", 0.001, 0.3337, 0.0524], ["N", 0.0, 0.5, 0.0653], ["N", 0.1667, 0.8333, 0.0653], ["N", 0.0, 0.0, 0.0653], ["N", 0.1667, 0.3333, 0.0653], ["N", 0.3333, 0.6667, 0.0653], ["N", 0.3333, 0.1667, 0.0653], ["N", 0.5, 0.5, 0.0653], ["N", 0.6667, 0.8333, 0.0653], ["N", 0.5, 0.0, 0.0653], ["N", 0.6667, 0.3333, 0.0653], ["N", 0.8333, 0.6667, 0.0653], ["N", 0.8333, 0.1667, 0.0653], ["Ga", 0.0, 0.5, 0.1048], ["Ga", 0.1667, 0.8333, 0.1048], ["Ga", 0.0, 0.0, 0.1048], ["Ga", 0.1667, 0.3333, 0.1048], ["Ga", 0.3333, 0.6667, 0.1048], ["Ga", 0.3333, 0.1667, 0.1048], ["Ga", 0.5, 0.5, 0.1048], ["Ga", 0.6667, 0.8333, 0.1048], ["Ga", 0.5, 0.0, 0.1048], ["Ga", 0.6667, 0.3333, 0.1048], ["Ga", 0.8333, 0.6667, 0.1048], ["Ga", 0.8333, 0.1667, 0.1048], ["N", 0.1667, 0.6667, 0.1178], ["N", 0.3333, 1.0, 0.1178], ["N", 0.1667, 0.1667, 0.1178], ["N", 0.3333, 0.5, 0.1178], ["N", 0.5, 0.8333, 0.1178], ["N", 0.5, 0.3333, 0.1178], ["N", 0.6667, 0.6667, 0.1178], ["N", 0.8333, 1.0, 0.1178], ["N", 0.6667, 0.1667, 0.1178], ["N", 0.8333, 0.5, 0.1178], ["N", 0.0, 0.8333, 0.1178], ["N", 1.0, 0.3333, 0.1178], ["Ga", 0.1667, 0.6667, 0.1573], ["Ga", 0.3333, 1.0, 0.1573], ["Ga", 0.1667, 0.1667, 0.1573], ["Ga", 0.3333, 0.5, 0.1573], ["Ga", 0.5, 0.8333, 0.1573], ["Ga", 0.5, 0.3333, 0.1573], ["Ga", 0.6667, 0.6667, 0.1573], ["Ga", 0.8333, 1.0, 0.1573], ["Ga", 0.6667, 0.1667, 0.1573], ["Ga", 0.8333, 0.5, 0.1573], ["Ga", 0.0, 0.8333, 0.1573], ["Ga", 1.0, 0.3333, 0.1573], ["N", 0.0, 0.5, 0.1702], ["N", 0.1667, 0.8333, 0.1702], ["N", 0.0, 0.0, 0.1702], ["N", 0.1667, 0.3333, 0.1702], ["N", 0.3333, 0.6667, 0.1702], ["N", 0.3333, 0.1667, 0.1702], ["N", 0.5, 0.5, 0.1702], ["N", 0.6667, 0.8333, 0.1702], ["N", 0.5, 0.0, 0.1702], ["N", 0.6667, 0.3333, 0.1702], ["N", 0.8333, 0.6667, 0.1702], ["N", 0.8333, 0.1667, 0.1702], ["Ga", 0.0, 0.5, 0.2097], ["Ga", 0.1667, 0.8333, 0.2097], ["Ga", 0.0, 0.0, 0.2097], ["Ga", 0.1667, 0.3333, 0.2097], ["Ga", 0.3333, 0.6667, 0.2097], ["Ga", 0.3333, 0.1667, 0.2097], ["Ga", 0.5, 0.5, 0.2097], ["Ga", 0.6667, 0.8333, 0.2097], ["Ga", 0.5, 0.0, 0.2097], ["Ga", 0.6667, 0.3333, 0.2097], ["Ga", 0.8333, 0.6667, 0.2097], ["Ga", 0.8333, 0.1667, 0.2097], ["N", 0.1667, 0.6667, 0.2226], ["N", 0.3333, 1.0, 0.2226], ["N", 0.1667, 0.1667, 0.2226], ["N", 0.3333, 0.5, 0.2226], ["N", 0.5, 0.8333, 0.2226], ["N", 0.5, 0.3333, 0.2226], ["N", 0.6667, 0.6667, 0.2226], ["N", 0.8333, 1.0, 0.2226], ["N", 0.6667, 0.1667, 0.2226], ["N", 0.8333, 0.5, 0.2226], ["N", 0.0, 0.8333, 0.2226], ["N", 1.0, 0.3333, 0.2226], ["H", 0.3333, 1.0, 0.2432], ["H", 0.1667, 0.1667, 0.2432], ["H", 0.3333, 0.5, 0.2432], ["H", 0.5, 0.8333, 0.2432], ["H", 0.6667, 0.6667, 0.2432], ["H", 0.6667, 0.1667, 0.2432], ["H", 0.8333, 0.5, 0.2432], ["H", 0.0, 0.8333, 0.2432], ["H", 1.0, 0.3333, 0.2432], ["Ba", 0.7097, 0.6095, 0.8447], ["Ba", 0.2562, 0.5955, 0.7373], ["O", 0.7693, 0.3987, 0.7097], ["O", 0.5775, 0.9625, 0.6479], ["O", 0.5231, 0.1712, 0.9141], ["O", 0.8692, 0.3416, 0.6529], ["O", 0.0663, 0.5387, 0.8397], ["O", 0.9441, 0.843, 0.8302], ["O", 0.6244, 0.6176, 0.7944], ["O", 0.848, 0.0318, 0.8186], ["Ga", 0.2592, 0.6257, 0.8461], ["Ga", 0.6604, 0.89, 0.8932], ["O", 0.8946, 0.226, 0.8592], ["Ga", 0.0165, 0.6609, 0.9486], ["Ga", 0.9579, 0.2251, 0.824], ["O", 0.4452, 0.6545, 0.6448], ["Ga", 0.6768, 0.4956, 0.9479], ["O", 0.3556, 0.6795, 0.9634], ["O", 0.9571, 0.1349, 0.6443], ["O", 0.3769, 0.5648, 0.8307], ["O", 0.8695, 0.6066, 0.6372], ["Ba", 0.6183, 0.0254, 0.8291], ["O", 0.2735, 0.9258, 0.8814], ["O", 0.0492, 0.6421, 0.7076], ["O", 0.108, 0.1441, 0.7572], ["O", 0.9729, 0.962, 0.6032], ["O", 0.3236, 0.799, 0.8294], ["Ga", 0.493, 0.9534, 0.6827], ["O", 0.0147, 0.3242, 0.9118], ["O", 0.3683, 0.8677, 0.9233], ["O", 0.0015, 0.4934, 0.9622], ["Ga", 0.4727, 0.6594, 0.6805], ["O", 0.3638, 0.1735, 0.602], ["O", 0.3651, 0.1308, 0.7446], ["Ga", 0.9919, 0.3033, 0.6267], ["O", 0.4938, 0.9811, 0.6021], ["O", 0.6715, 0.8595, 0.6041], ["Ba", 0.3519, 0.5057, 0.9262], ["O", 0.3815, 0.5126, 0.7015], ["O", 0.6197, 0.3545, 0.7649], ["O", 0.6857, 0.4785, 0.9116], ["O", 0.384, 0.8665, 0.737], ["Ga", 0.7197, 0.5313, 0.7779], ["O", 0.3529, 0.2964, 0.9012], ["O", 0.8862, 0.3066, 0.802], ["O", 0.4605, 0.4819, 0.6019], ["O", 0.6112, 0.2655, 0.6366], ["Ga", 0.4427, 0.5867, 0.7952], ["O", 0.8514, 0.1779, 0.963], ["Ga", 0.9743, 0.4994, 0.8069], ["Ba", 0.8034, 0.9397, 0.7032], ["O", 0.0435, 0.6685, 0.912], ["O", 0.6647, 0.3312, 0.9635], ["O", 0.8251, 0.0224, 0.9121], ["Ga", 0.278, 0.9359, 0.7501], ["O", 0.7096, 0.9638, 0.7535], ["Ga", 0.5302, 0.3287, 0.8961], ["Ga", 0.6274, 0.1146, 0.6248], ["O", 0.3441, 0.2058, 0.8003], ["Ga", 0.9526, 0.1696, 0.8896], ["Ba", 0.8944, 0.4407, 0.8821], ["Ba", 0.3161, 0.3178, 0.8511], ["O", 0.5464, 0.7664, 0.9171], ["O", 0.7731, 0.6537, 0.6941], ["Ba", 0.8813, 0.8841, 0.7793], ["O", 0.3925, 0.356, 0.647], ["O", 0.5884, 0.9966, 0.8786], ["O", 0.1315, 0.9139, 0.7274], ["Ga", 0.7978, 0.4254, 0.6271], ["Ga", 0.1967, 0.1098, 0.7299], ["O", 0.1461, 0.8263, 0.9626], ["Ga", 0.8578, 0.7238, 0.6614], ["Ga", 0.84, 0.9646, 0.6261], ["O", 0.1516, 0.3244, 0.6035], ["O", 0.221, 0.1689, 0.696], ["O", 0.1628, 0.3416, 0.9622], ["Ga", 0.0069, 0.3357, 0.9489], ["O", 0.1209, 0.5817, 0.7822], ["O", 0.3037, 0.8635, 0.6777], ["Ga", 0.5017, 0.8142, 0.6214], ["Ba", 0.1768, 0.0873, 0.6414], ["O", 0.3265, 0.4467, 0.7718], ["O", 0.3568, 0.1575, 0.9628], ["Ga", 0.2658, 0.7467, 0.7946], ["Ba", 0.7883, 0.2455, 0.7527], ["Ga", 0.4686, 0.1975, 0.7769], ["O", 0.5304, 0.5059, 0.9619], ["O", 0.676, 0.4261, 0.5978], ["Ba", 0.175, 0.0385, 0.9261], ["O", 0.2584, 0.6261, 0.8828], ["O", 0.5265, 0.0113, 0.9642], ["Ba", 0.5084, 0.3452, 0.6976], ["O", 0.1291, 0.2534, 0.8151], ["O", 0.1625, 0.4461, 0.6456], ["Ga", 0.323, 0.4644, 0.6278], ["O", 0.5333, 0.0677, 0.7804], ["O", 0.4304, 0.7458, 0.781], ["O", 0.5411, 0.8258, 0.6969], ["O", 0.2195, 0.8786, 0.784], ["Ga", 0.83, 0.0083, 0.9496], ["O", 0.8451, 0.6399, 0.9616], ["O", 0.835, 0.5442, 0.8064], ["O", 0.3348, 0.6898, 0.6032], ["Ga", 0.2242, 0.7529, 0.8999], ["Ga", 0.5335, 0.9172, 0.7605], ["Ga", 0.1417, 0.8256, 0.6958], ["Ba", 0.2009, 0.9546, 0.8334], ["Ga", 0.7786, 0.2692, 0.6868], ["O", 0.7246, 0.8421, 0.8636], ["Ga", 0.2252, 0.2656, 0.7842], ["O", 0.6673, 0.8701, 0.9642], ["O", 0.7881, 0.8394, 0.6538], ["Ga", 0.8974, 0.9573, 0.8481], ["Ga", 0.4512, 0.0022, 0.8967], ["Ga", 0.8628, 0.5887, 0.7169], ["Ga", 0.5165, 0.1625, 0.9515], ["Ba", 0.1367, 0.6617, 0.6414], ["O", 0.874, 0.2022, 0.7062], ["O", 0.9617, 0.4555, 0.6049], ["O", 0.8021, 0.1689, 0.6056], ["O", 0.0399, 0.0848, 0.8716], ["Ba", 0.118, 0.32, 0.6885], ["O", 0.0497, 0.8458, 0.6669], ["O", 0.9809, 0.9986, 0.9613], ["O", 0.8285, 0.6436, 0.7502], ["Ga", 0.4972, 0.3394, 0.6183], ["O", 0.589, 0.1367, 0.6915], ["O", 0.5735, 0.3451, 0.8603], ["Ga", 0.4905, 0.836, 0.9467]]}, "structure_after_r2scan": {"lattice_angstrom": [[9.567, 5.524, 0.0], [-9.567, 5.524, 0.0], [0.0, 0.0, 49.542]], "sites_fractional": [["Ga", 0.9935, 0.4903, 0.5684], ["Ga", 0.1641, 0.8311, 0.5592], ["Ga", 0.9965, 0.0003, 0.568], ["Ga", 0.1636, 0.3309, 0.5671], ["Ga", 0.3343, 0.6687, 0.5671], ["Ga", 0.3343, 0.1692, 0.5666], ["Ga", 0.4917, 0.4984, 0.5661], ["Ga", 0.6682, 0.8388, 0.5673], ["Ga", 0.4973, 0.9983, 0.5662], ["Ga", 0.663, 0.3408, 0.5651], ["Ga", 0.8266, 0.6593, 0.5624], ["Ga", 0.826, 0.1673, 0.5682], ["N", 0.1611, 0.6612, 0.5544], ["N", 0.3306, 0.9986, 0.5529], ["N", 0.1642, 0.163, 0.5539], ["N", 0.3272, 0.5006, 0.553], ["N", 0.5006, 0.8335, 0.5529], ["N", 0.4962, 0.3358, 0.5518], ["N", 0.6642, 0.6679, 0.5543], ["N", 0.8326, 0.0039, 0.5539], ["N", 0.662, 0.1705, 0.5539], ["N", 0.8371, 0.5008, 0.5522], ["N", 0.9949, 0.8301, 0.5536], ["N", 0.995, 0.3287, 0.5537], ["Ga", 0.1659, 0.6631, 0.5139], ["Ga", 0.3355, 0.0023, 0.5133], ["Ga", 0.1666, 0.1668, 0.5146], ["Ga", 0.332, 0.4996, 0.5142], ["Ga", 0.5003, 0.8332, 0.5141], ["Ga", 0.4994, 0.3338, 0.5135], ["Ga", 0.6647, 0.6669, 0.514], ["Ga", 0.8333, 0.0014, 0.5146], ["Ga", 0.6669, 0.1674, 0.5144], ["Ga", 0.8345, 0.4992, 0.5132], ["Ga", 0.9984, 0.8341, 0.5131], ["Ga", 0.9993, 0.3319, 0.5146], ["N", 0.0, 0.5, 0.501], ["N", 0.1667, 0.8333, 0.501], ["N", 0.0, 0.0, 0.501], ["N", 0.1667, 0.3333, 0.501], ["N", 0.3333, 0.6667, 0.501], ["N", 0.3333, 0.1667, 0.501], ["N", 0.5, 0.5, 0.501], ["N", 0.6667, 0.8333, 0.501], ["N", 0.5, 0.0, 0.501], ["N", 0.6667, 0.3333, 0.501], ["N", 0.8333, 0.6667, 0.501], ["N", 0.8333, 0.1667, 0.501], ["Ga", 0.0, 0.5, 0.4615], ["Ga", 0.1667, 0.8333, 0.4615], ["Ga", 0.0, 0.0, 0.4615], ["Ga", 0.1667, 0.3333, 0.4615], ["Ga", 0.3333, 0.6667, 0.4615], ["Ga", 0.3333, 0.1667, 0.4615], ["Ga", 0.5, 0.5, 0.4615], ["Ga", 0.6667, 0.8333, 0.4615], ["Ga", 0.5, 0.0, 0.4615], ["Ga", 0.6667, 0.3333, 0.4615], ["Ga", 0.8333, 0.6667, 0.4615], ["Ga", 0.8333, 0.1667, 0.4615], ["N", 0.1667, 0.6667, 0.4486], ["N", 0.3333, 1.0, 0.4486], ["N", 0.1667, 0.1667, 0.4486], ["N", 0.3333, 0.5, 0.4486], ["N", 0.5, 0.8333, 0.4486], ["N", 0.5, 0.3333, 0.4486], ["N", 0.6667, 0.6667, 0.4486], ["N", 0.8333, 1.0, 0.4486], ["N", 0.6667, 0.1667, 0.4486], ["N", 0.8333, 0.5, 0.4486], ["N", 0.0, 0.8333, 0.4486], ["N", 1.0, 0.3333, 0.4486], ["Ga", 0.1667, 0.6667, 0.4091], ["Ga", 0.3333, 1.0, 0.4091], ["Ga", 0.1667, 0.1667, 0.4091], ["Ga", 0.3333, 0.5, 0.4091], ["Ga", 0.5, 0.8333, 0.4091], ["Ga", 0.5, 0.3333, 0.4091], ["Ga", 0.6667, 0.6667, 0.4091], ["Ga", 0.8333, 1.0, 0.4091], ["Ga", 0.6667, 0.1667, 0.4091], ["Ga", 0.8333, 0.5, 0.4091], ["Ga", 0.0, 0.8333, 0.4091], ["Ga", 1.0, 0.3333, 0.4091], ["N", 0.0, 0.5, 0.3962], ["N", 0.1667, 0.8333, 0.3962], ["N", 0.0, 0.0, 0.3962], ["N", 0.1667, 0.3333, 0.3962], ["N", 0.3333, 0.6667, 0.3962], ["N", 0.3333, 0.1667, 0.3962], ["N", 0.5, 0.5, 0.3962], ["N", 0.6667, 0.8333, 0.3962], ["N", 0.5, 0.0, 0.3962], ["N", 0.6667, 0.3333, 0.3962], ["N", 0.8333, 0.6667, 0.3962], ["N", 0.8333, 0.1667, 0.3962], ["Ga", 0.0, 0.5, 0.3566], ["Ga", 0.1667, 0.8333, 0.3566], ["Ga", 0.0, 0.0, 0.3566], ["Ga", 0.1667, 0.3333, 0.3566], ["Ga", 0.3333, 0.6667, 0.3566], ["Ga", 0.3333, 0.1667, 0.3566], ["Ga", 0.5, 0.5, 0.3566], ["Ga", 0.6667, 0.8333, 0.3566], ["Ga", 0.5, 0.0, 0.3566], ["Ga", 0.6667, 0.3333, 0.3566], ["Ga", 0.8333, 0.6667, 0.3566], ["Ga", 0.8333, 0.1667, 0.3566], ["N", 0.1667, 0.6667, 0.3437], ["N", 0.3333, 1.0, 0.3437], ["N", 0.1667, 0.1667, 0.3437], ["N", 0.3333, 0.5, 0.3437], ["N", 0.5, 0.8333, 0.3437], ["N", 0.5, 0.3333, 0.3437], ["N", 0.6667, 0.6667, 0.3437], ["N", 0.8333, 1.0, 0.3437], ["N", 0.6667, 0.1667, 0.3437], ["N", 0.8333, 0.5, 0.3437], ["N", 0.0, 0.8333, 0.3437], ["N", 1.0, 0.3333, 0.3437], ["H", 0.3333, 1.0, 0.3231], ["H", 0.1667, 0.1667, 0.3231], ["H", 0.3333, 0.5, 0.3231], ["H", 0.5, 0.8333, 0.3231], ["H", 0.6667, 0.6667, 0.3231], ["H", 0.6667, 0.1667, 0.3231], ["H", 0.8333, 0.5, 0.3231], ["H", 0.0, 0.8333, 0.3231], ["H", 1.0, 0.3333, 0.3231], ["Ga", 0.0029, 0.4996, 0.001], ["Ga", 0.1692, 0.8347, 0.9992], ["Ga", 0.0011, 0.0003, 0.9988], ["Ga", 0.171, 0.3342, 0.9994], ["Ga", 0.3361, 0.6667, 0.9998], ["Ga", 0.3374, 0.1666, 0.9996], ["Ga", 0.5041, 0.501, 0.9988], ["Ga", 0.668, 0.8358, 0.001], ["Ga", 0.5031, 0.9983, 0.0017], ["Ga", 0.6694, 0.3347, 0.0015], ["Ga", 0.8381, 0.6687, 0.9997], ["Ga", 0.8354, 0.1683, 0.0013], ["N", 0.1686, 0.667, 0.0127], ["N", 0.3353, 0.9986, 0.0131], ["N", 0.1695, 0.166, 0.012], ["N", 0.3376, 0.4999, 0.0126], ["N", 0.5014, 0.8327, 0.0141], ["N", 0.5021, 0.3343, 0.0133], ["N", 0.6714, 0.6692, 0.0122], ["N", 0.8366, 0.0024, 0.0134], ["N", 0.6696, 0.1683, 0.0136], ["N", 0.8367, 0.5014, 0.0132], ["N", 0.0016, 0.8351, 0.0126], ["N", 0.0034, 0.3342, 0.0133], ["Ga", 0.1674, 0.6673, 0.0521], ["Ga", 0.333, 0.9996, 0.0522], ["Ga", 0.167, 0.1665, 0.0517], ["Ga", 0.3342, 0.5, 0.0518], ["Ga", 0.4999, 0.833, 0.0528], ["Ga", 0.4997, 0.3336, 0.0523], ["Ga", 0.6672, 0.6667, 0.0519], ["Ga", 0.8342, 0.0002, 0.0524], ["Ga", 0.6671, 0.1669, 0.0528], ["Ga", 0.8339, 0.5005, 0.0525], ["Ga", 0.0001, 0.8338, 0.0519], ["Ga", 0.0009, 0.3337, 0.0525], ["N", 0.0, 0.5, 0.0653], ["N", 0.1667, 0.8333, 0.0653], ["N", 0.0, 0.0, 0.0653], ["N", 0.1667, 0.3333, 0.0653], ["N", 0.3333, 0.6667, 0.0653], ["N", 0.3333, 0.1667, 0.0653], ["N", 0.5, 0.5, 0.0653], ["N", 0.6667, 0.8333, 0.0653], ["N", 0.5, 0.0, 0.0653], ["N", 0.6667, 0.3333, 0.0653], ["N", 0.8333, 0.6667, 0.0653], ["N", 0.8333, 0.1667, 0.0653], ["Ga", 0.0, 0.5, 0.1048], ["Ga", 0.1667, 0.8333, 0.1048], ["Ga", 0.0, 0.0, 0.1048], ["Ga", 0.1667, 0.3333, 0.1048], ["Ga", 0.3333, 0.6667, 0.1048], ["Ga", 0.3333, 0.1667, 0.1048], ["Ga", 0.5, 0.5, 0.1048], ["Ga", 0.6667, 0.8333, 0.1048], ["Ga", 0.5, 0.0, 0.1048], ["Ga", 0.6667, 0.3333, 0.1048], ["Ga", 0.8333, 0.6667, 0.1048], ["Ga", 0.8333, 0.1667, 0.1048], ["N", 0.1667, 0.6667, 0.1178], ["N", 0.3333, 1.0, 0.1178], ["N", 0.1667, 0.1667, 0.1178], ["N", 0.3333, 0.5, 0.1178], ["N", 0.5, 0.8333, 0.1178], ["N", 0.5, 0.3333, 0.1178], ["N", 0.6667, 0.6667, 0.1178], ["N", 0.8333, 1.0, 0.1178], ["N", 0.6667, 0.1667, 0.1178], ["N", 0.8333, 0.5, 0.1178], ["N", 0.0, 0.8333, 0.1178], ["N", 1.0, 0.3333, 0.1178], ["Ga", 0.1667, 0.6667, 0.1573], ["Ga", 0.3333, 1.0, 0.1573], ["Ga", 0.1667, 0.1667, 0.1573], ["Ga", 0.3333, 0.5, 0.1573], ["Ga", 0.5, 0.8333, 0.1573], ["Ga", 0.5, 0.3333, 0.1573], ["Ga", 0.6667, 0.6667, 0.1573], ["Ga", 0.8333, 1.0, 0.1573], ["Ga", 0.6667, 0.1667, 0.1573], ["Ga", 0.8333, 0.5, 0.1573], ["Ga", 0.0, 0.8333, 0.1573], ["Ga", 1.0, 0.3333, 0.1573], ["N", 0.0, 0.5, 0.1702], ["N", 0.1667, 0.8333, 0.1702], ["N", 0.0, 0.0, 0.1702], ["N", 0.1667, 0.3333, 0.1702], ["N", 0.3333, 0.6667, 0.1702], ["N", 0.3333, 0.1667, 0.1702], ["N", 0.5, 0.5, 0.1702], ["N", 0.6667, 0.8333, 0.1702], ["N", 0.5, 0.0, 0.1702], ["N", 0.6667, 0.3333, 0.1702], ["N", 0.8333, 0.6667, 0.1702], ["N", 0.8333, 0.1667, 0.1702], ["Ga", 0.0, 0.5, 0.2097], ["Ga", 0.1667, 0.8333, 0.2097], ["Ga", 0.0, 0.0, 0.2097], ["Ga", 0.1667, 0.3333, 0.2097], ["Ga", 0.3333, 0.6667, 0.2097], ["Ga", 0.3333, 0.1667, 0.2097], ["Ga", 0.5, 0.5, 0.2097], ["Ga", 0.6667, 0.8333, 0.2097], ["Ga", 0.5, 0.0, 0.2097], ["Ga", 0.6667, 0.3333, 0.2097], ["Ga", 0.8333, 0.6667, 0.2097], ["Ga", 0.8333, 0.1667, 0.2097], ["N", 0.1667, 0.6667, 0.2226], ["N", 0.3333, 1.0, 0.2226], ["N", 0.1667, 0.1667, 0.2226], ["N", 0.3333, 0.5, 0.2226], ["N", 0.5, 0.8333, 0.2226], ["N", 0.5, 0.3333, 0.2226], ["N", 0.6667, 0.6667, 0.2226], ["N", 0.8333, 1.0, 0.2226], ["N", 0.6667, 0.1667, 0.2226], ["N", 0.8333, 0.5, 0.2226], ["N", 0.0, 0.8333, 0.2226], ["N", 1.0, 0.3333, 0.2226], ["H", 0.3333, 1.0, 0.2432], ["H", 0.1667, 0.1667, 0.2432], ["H", 0.3333, 0.5, 0.2432], ["H", 0.5, 0.8333, 0.2432], ["H", 0.6667, 0.6667, 0.2432], ["H", 0.6667, 0.1667, 0.2432], ["H", 0.8333, 0.5, 0.2432], ["H", 0.0, 0.8333, 0.2432], ["H", 1.0, 0.3333, 0.2432], ["Ba", 0.7141, 0.6076, 0.8446], ["Ba", 0.2572, 0.5915, 0.738], ["O", 0.7787, 0.3973, 0.7102], ["O", 0.5841, 0.963, 0.6481], ["O", 0.5202, 0.17, 0.9139], ["O", 0.8743, 0.3394, 0.653], ["O", 0.0639, 0.5349, 0.8401], ["O", 0.9506, 0.8421, 0.831], ["O", 0.6276, 0.6184, 0.7946], ["O", 0.8486, 0.0258, 0.8189], ["Ga", 0.2562, 0.623, 0.8463], ["Ga", 0.6625, 0.8905, 0.8931], ["O", 0.903, 0.2272, 0.8592], ["Ga", 0.0146, 0.6594, 0.9486], ["Ga", 0.9562, 0.2192, 0.8236], ["O", 0.4502, 0.6548, 0.645], ["Ga", 0.6745, 0.4947, 0.9479], ["O", 0.3574, 0.6801, 0.9637], ["O", 0.9635, 0.1337, 0.6442], ["O", 0.3777, 0.5663, 0.8311], ["O", 0.8723, 0.6036, 0.6377], ["Ba", 0.6058, 0.99, 0.8283], ["O", 0.2727, 0.9249, 0.8815], ["O", 0.0564, 0.6428, 0.7083], ["O", 0.1143, 0.1462, 0.7566], ["O", 0.9778, 0.9597, 0.6036], ["O", 0.3193, 0.7966, 0.8299], ["Ga", 0.4991, 0.9541, 0.6827], ["O", 0.0162, 0.3223, 0.9121], ["O", 0.3692, 0.867, 0.9232], ["O", 0.0011, 0.4923, 0.9623], ["Ga", 0.4754, 0.6594, 0.6807], ["O", 0.3677, 0.1742, 0.6022], ["O", 0.3707, 0.13, 0.7446], ["Ga", 0.9972, 0.3024, 0.6269], ["O", 0.4979, 0.9826, 0.6025], ["O", 0.6758, 0.8593, 0.6044], ["Ba", 0.35, 0.5061, 0.9262], ["O", 0.385, 0.5131, 0.7018], ["O", 0.6229, 0.354, 0.7652], ["O", 0.6833, 0.4766, 0.9117], ["O", 0.3851, 0.8621, 0.7375], ["Ga", 0.7223, 0.5313, 0.7779], ["O", 0.35, 0.2959, 0.9018], ["O", 0.8903, 0.3052, 0.8016], ["O", 0.4637, 0.4814, 0.6022], ["O", 0.6147, 0.265, 0.6372], ["Ga", 0.4458, 0.5878, 0.7957], ["O", 0.8525, 0.1772, 0.9632], ["Ga", 0.9754, 0.4969, 0.807], ["Ba", 0.806, 0.9347, 0.7048], ["O", 0.0429, 0.6654, 0.9121], ["O", 0.6622, 0.3298, 0.9636], ["O", 0.8267, 0.0225, 0.9122], ["Ga", 0.2817, 0.9351, 0.7503], ["O", 0.7117, 0.9594, 0.7543], ["Ga", 0.5269, 0.3279, 0.8961], ["Ga", 0.6327, 0.1152, 0.6251], ["O", 0.3479, 0.206, 0.8003], ["Ga", 0.9557, 0.1682, 0.8896], ["Ba", 0.894, 0.4355, 0.8824], ["Ba", 0.313, 0.3204, 0.8516], ["O", 0.5486, 0.7673, 0.9172], ["O", 0.7756, 0.6488, 0.6943], ["Ba", 0.8921, 0.8829, 0.7797], ["O", 0.3971, 0.3564, 0.6472], ["O", 0.5917, 0.9987, 0.8785], ["O", 0.1356, 0.9141, 0.7275], ["Ga", 0.8025, 0.4235, 0.6273], ["Ga", 0.2041, 0.1102, 0.7296], ["O", 0.1444, 0.824, 0.9627], ["Ga", 0.8612, 0.7216, 0.6618], ["Ga", 0.8452, 0.9622, 0.6266], ["O", 0.1548, 0.3253, 0.6036], ["O", 0.2311, 0.1693, 0.6957], ["O", 0.1634, 0.3428, 0.9626], ["Ga", 0.007, 0.335, 0.949], ["O", 0.1228, 0.5813, 0.7825], ["O", 0.3098, 0.8669, 0.6776], ["Ga", 0.5061, 0.8146, 0.6217], ["Ba", 0.1843, 0.0852, 0.6423], ["O", 0.3287, 0.447, 0.7726], ["O", 0.3545, 0.1553, 0.963], ["Ga", 0.2651, 0.7468, 0.7949], ["Ba", 0.7869, 0.2401, 0.7532], ["Ga", 0.4728, 0.1964, 0.7772], ["O", 0.5288, 0.5053, 0.9622], ["O", 0.6798, 0.425, 0.5981], ["Ba", 0.1735, 0.0387, 0.9256], ["O", 0.2586, 0.625, 0.8831], ["O", 0.5252, 0.0109, 0.9643], ["Ba", 0.517, 0.3478, 0.6975], ["O", 0.1275, 0.2436, 0.815], ["O", 0.1675, 0.4458, 0.646], ["Ga", 0.3279, 0.4651, 0.6282], ["O", 0.5355, 0.0646, 0.7807], ["O", 0.4337, 0.748, 0.7825], ["O", 0.545, 0.8255, 0.6972], ["O", 0.2206, 0.8798, 0.7842], ["Ga", 0.8303, 0.0073, 0.9496], ["O", 0.8433, 0.6381, 0.9618], ["O", 0.8366, 0.5424, 0.8064], ["O", 0.3386, 0.6908, 0.6034], ["Ga", 0.2239, 0.7523, 0.8998], ["Ga", 0.5353, 0.9141, 0.7606], ["Ga", 0.1476, 0.8251, 0.6961], ["Ba", 0.2085, 0.963, 0.8334], ["Ga", 0.7853, 0.2673, 0.687], ["O", 0.7268, 0.8406, 0.8638], ["Ga", 0.2288, 0.2645, 0.7842], ["O", 0.6675, 0.871, 0.9645], ["O", 0.7927, 0.8384, 0.6545], ["Ga", 0.9014, 0.9549, 0.8486], ["Ga", 0.4518, 0.0013, 0.8963], ["Ga", 0.8689, 0.5874, 0.7172], ["Ga", 0.5141, 0.161, 0.9513], ["Ba", 0.1395, 0.6606, 0.6416], ["O", 0.879, 0.1981, 0.7064], ["O", 0.9668, 0.4577, 0.6051], ["O", 0.8062, 0.1714, 0.6057], ["O", 0.0424, 0.081, 0.8725], ["Ba", 0.1227, 0.3161, 0.6887], ["O", 0.053, 0.843, 0.6674], ["O", 0.9809, 0.9976, 0.9616], ["O", 0.8332, 0.6434, 0.7503], ["Ga", 0.5015, 0.3397, 0.6186], ["O", 0.5953, 0.1367, 0.6921], ["O", 0.566, 0.3454, 0.8604], ["Ga", 0.4912, 0.8362, 0.9466]]}, "definitions": "The barrier for holes is the channel's valence edge less the insulator's, and that for electrons is the insulator's conduction edge less the channel's. By our own rule, the glass's valence edge passes over one filled level for every 20 anions, which in oxides usually puts it 0.2 to 0.7 eV under the highest, and with nitrogen can put it further. Its conduction edge passes over up to as many empty levels that are spread over fewer than ten atoms.", "run_times": ["r²SCAN and HSE06 on the channel's crystal (4 atoms): 11 s on 16 vCPUs (Intel Xeon).", "melt, quench and vibrations of the glass with PET-MAD, 6 runs (113 atoms): 2,467 to 2,678 s each on 4 vCPUs (AMD EPYC).", "r²SCAN relaxation of the glass in the DFT code, 6 runs (113 atoms): 236 to 598 s each on 16 vCPUs (AMD EPYC, Intel Xeon).", "levels of the glass in the DFT code, once with HSE06 and twice with dielectric-dependent PBE0, 6 runs (113 atoms): 511 to 1,018 s each on 16 vCPUs (AMD EPYC, Intel Xeon).", "melt and quench of the insulator on the channel with PET-MAD, 10 runs (297 atoms): 653 to 1,509 s each on 16 vCPUs (AMD EPYC).", "r²SCAN relaxation of the stack in the DFT code, 10 runs (387 atoms): 439 to 1,197 s each on 16 vCPUs (Intel Xeon)."]}